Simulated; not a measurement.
{"formula": "Ni3Cu2", "space_group": "R-3m", "property": "magnetic ground state among collinear orders", "method": {"name": "r²SCAN", "program": "dft", "known_error": "On metals of V to Ni other than oxides and halides in our tests, it told rightly whether a magnet has a net moment or is an antiferromagnet in 82 of 96, made strong magnets' net moments 14% too large on average, and gave moments to 13 of 22 that have no magnetic order. Its competing phases and elements may have used any of our builds. Put on one zero, their energies agreed within 0.13 meV per atom in nine of ten, but about one magnetic run in fifty ended in another state."}, "notes": ["The moments are spins alone, and a site's is that within a sphere whose radius is about 0.4 of its atom's shortest bond.", "A label such as Ni1 counts that element's sites, in the structure's order.", "Moments that are too large can reverse the polarisation's sign, as they do in iron.", "In our tests r²SCAN made most magnetic metals' net moments too large, a few by over half. A weak moment can be several times too large, and even a large one may not be real."], "caution": "Some of these results are doubtful; see the notes after them.", "values": {"magnetic_order": "ferromagnetic", "kind_of_order_is_decided_in_this_method": false, "net_moment_μB_per_formula_unit": 1.73, "magnetisation_T": 0.37, "site_moments_μB": {"Ni1": 0.44, "Ni2": 0.73}, "spin_polarisation_at_fermi_level_percent": -68, "list_of_orders": [{"order": "parallel spins", "energy_meV_per_magnetic_atom": 0}, {"order": "spins opposed in none of the Ni2–Ni2 pairs at 2.44 Å and all of the Ni1–Ni2 pairs at 4.34 Å", "energy_meV_per_magnetic_atom": 1.4}, {"order": "spins opposed in all of the Ni2–Ni2 pairs at 2.44 Å and none of the Ni1–Ni2 pairs at 4.34 Å", "energy_meV_per_magnetic_atom": 29}]}, "structure": {"cell": {"a": 2.477, "c": 30.571}, "sites": [["Ni", "3a", 0, 0, 0], ["Ni", "6c", 0, 0, 0.199], ["Cu", "6c", 0, 0, 0.4002]], "relaxed_in": "r²SCAN", "starting_structure": "a calculated one from the Alexandria database"}, "ground_state": {"method": "r²SCAN", "program": "dft", "energy_above_hull_meV_per_atom": 39}, "notes_on_the_results": {"notes": ["By their coarse meshes of k-points, the list's energies can be several meV off.", "The polarisation is averaged over about 0.1 eV, and is negative since it favours the minority spin.", "Another structure of this formula, one from Alexandria in space group R-3m too but with its atoms arranged differently, lies 19 meV per atom below the crystal.", "The magnetic order is undecided, since the lowest states are too close to rank with confidence. One of them has a net moment of 1.0 μB per formula unit, and the values are for another.", "This is the lowest state found from 12 collinear starts. The list's distances and energies, per Ni, are from rougher runs with fewer k-points, on the structure relaxed from parallel spins. With the two compared states relaxed and with the full k-points, the best other state lies 0.5 meV per Ni higher. The list leaves out further states, from +30 up."]}}